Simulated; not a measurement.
{"material": "P-3m1 PtSe₂(0001) on F-43m YPtSb(110)", "family": "metals on semiconductors and insulators", "design": {"substrate": "YPtSb", "film": "PtSe2", "fit": 1}, "method": "One abrupt interface between two stoichiometric slabs in vacuum, at 0 K, with the film strained to the substrate. Indices are on the axes of each space group's standard setting. Each crystal was relaxed beforehand in r²SCAN+rVV10 in VASP. The learned potential PET-MAD ranked its faces and endings, and with D3 chose the arrangement, and but for magnetic metals and some other magnets set the film's thinning and inner displacements and each slab's far face, which DFT holds as they are. r²SCAN+rVV10 in our DFT code (PAW, 480 eV, dipole correction) relaxed up to 6 Å on each side of the interface, and the same atoms of each slab alone, for up to three pairs of endings. The values are those of the pair with the highest work of separation less the cost of its two cuts, which is the potential's less what the bare slabs gain in DFT. Band edges are those of the unstrained bulk crystals in HSE06, plus any spin–orbit shift from r²SCAN in VASP, lined up by the atoms' potentials in each slab's middle, and followed to the interface along any field there.", "check_against_measurements": {"summary": "The barriers were compared with published measurements on 249 pairs, whatever face was measured and with a pair's two barriers related by its measured gap, and were 0.45 eV off for electrons and 0.53 for holes (root mean square), with the largest misses on wide gaps. Their differences between two substrates under one metal beat predicting none, though for electrons only narrowly without the gaps of over 5 eV, but those between two metals on one substrate didn't: they were 0.44 eV off against 0.38, though 70% of those measured at 0.2 eV or more had the right sign. The works were compared with those of 62 pairs, mostly from liquid drops on ceramics or glass and then raised by 28% (the median by which the solid metals' calculated surface energies exceed their liquids' measured surface tensions), and were 0.76 J/m² too high on average, most of all on nitrides, SiC and diamond, and their differences were worse than predicting none (1.04 against 0.54 J/m²). The dipole is unchecked. Where two metals' barriers were calculated to differ by 0.65 eV or more, the measured difference was typically a third of that, so a ranking of metals is the calculation's, and may not hold in real contacts. The 25 electron barriers that were calculated at 0.6 eV or less, with 1.5 eV or more for holes, were 0.5 eV too low on average. About a fifth of the library was added after this comparison: most of its magnets, ordered alloys and semimetals, every crystal of over 24 atoms, and those with Pr, Nd or a noble gas. Eleven electron barriers with those metals, seven of them Cr's, were then 0.77 eV off, or 0.43 without Cr on BN, which was 2.2 eV too low. Three more were stopped unfinished.", "properties": {"electron barrier": {"bar": "missed, with an error in a change of substrate of 0.63 eV, against a bar of 0.40 and 1.31 for predicting no change", "least_change_taken_as_resolved": "0.65 eV"}, "hole barrier": {"bar": "missed, with an error in a change of substrate of 0.80 eV, against a bar of 0.40 and 1.71 for predicting no change", "least_change_taken_as_resolved": "0.8 eV"}}, "failed": {"a barrier's change between two metals on one substrate": "an error of 0.44 eV, against a bar of 0.40 and 0.38 for predicting no change", "work of separation": "an error in a change of 1.04 J/m², against a bar of 0.45 and 0.54 for predicting no change"}}, "known_limit": "Against measurements of liquid metals on crystals with a gap, this method's works of separation did worse than predicting no change. They are those of ideal, clean faces, and can be many times the measured ones, above all on diamond, SiC and nitrides. Our DFT code often warns that a k-mesh, which is shifted off Γ, lacks the crystal's symmetry. For 107 bulk crystals with that warning, the HSE06 gaps were within 0.1 eV of VASP's. Its effect on the slabs is untested.", "warnings": ["Nothing tests how far the two crystals would react in time, or whether this interface could be grown. Other faces, endings or oxygen contents can give very different values."], "caution": "Some of these results are doubtful; see the notes after them.", "substrate": {"formula": "YPtSb", "space_group": "F-43m", "lattice_lengths_A": [6.566, 6.566, 6.566], "face": "(110)", "cells_in_the_ending": 1, "outer_planes_before_relaxing": "YPtSb, YPtSb at 2.3 Å", "on_the_relaxed_bare_face": "each element's outermost atom lies at a depth of 0.0 Å for Sb, 0.1 Å for Y and 0.3 Å for Pt", "hse06_gap_eV": 0.64, "r2scan_rvv10_gap_without_spin_orbit_coupling_eV": 0.53, "spin_orbit_coupling_included": true, "bare_ionisation_energy_eV": 3.64, "bare_electron_affinity_eV": 2.99}, "film": {"formula": "PtSe2", "space_group": "P-3m1", "lattice_lengths_A": [3.73, 3.73, 5.346], "face": "(0001)", "cells_in_the_ending": 1, "outer_planes_before_relaxing": "Se, Pt at 1.3 Å, Se at 2.6 Å", "on_the_relaxed_bare_face": "each element's outermost atom lies at a depth of 0.0 Å for Se and 1.3 Å for Pt", "note": "The lattice lengths are the unstrained crystal's, and the bare levels the strained film's.", "bare_work_function_eV": 4.97}, "fit": "10 cells of PtSe₂(0001) on 4 of YPtSb(110), with [1-100] along [001], in 121.9 Å² and 210 atoms; the film is strained by +1.6% and −0.4% in the plane and −0.8% along its normal", "values": {"electron_barrier_eV": 0.79, "hole_barrier_eV": -0.15, "work_of_separation_J_per_m2": 0.99, "shortest_distance_across_A": 2.54, "interface_dipole_eV": 1.18}, "standard_errors": {"electron_barrier_eV": 0.2, "hole_barrier_eV": 0.2, "interface_dipole_eV": 0.2}, "definitions": {"electron_barrier_eV": "The substrate's conduction edge less the Fermi level.", "hole_barrier_eV": "The Fermi level less the substrate's valence edge.", "work_of_separation_J_per_m2": "The energy to part the interface into two relaxed slabs, with the film still strained.", "shortest_distance_across_A": "The shortest distance between an atom of the substrate and one of the film.", "interface_dipole_eV": "How far joining raises the film's levels against the substrate's, from where a common vacuum level puts them.", "standard_errors": "Rough allowances for tied endings, a field in a slab, charge in r²SCAN's bands or a semimetal's gap on the k-mesh. They aren't statistical, and leave out the method's own error."}, "search": ["the learned potential PET-MAD, with D3's dispersion, relaxed 32 placings, and has a work of separation of 1.13 J/m² for this one", "YPtSb ends, before relaxing and in one cell of its face, in YPtSb, YPtSb at 2.3 Å", "PtSe₂ ends, before relaxing and in one cell of its face, in Se, Pt at 1.3 Å, Se at 2.6 Å"], "other_endings": [], "bonding": "shortest distance across 2.54 Å (Se–Pt, the film's atom first); contacts within 1.17 times their covalent radii and 0.7 Å of both atoms' shortest: Se–Pt 2.5 per nm² at 2.54–2.65 Å, Se–Y 8.2 per nm² at 2.88–3.40 Å, Pt–Y 1.6 per nm² at 3.57–3.58 Å", "structure": {"cell_A": [[0.0, 6.566, 0.0], [-18.57, 0.0, 0.0], [0.0, 0.0, 50.4]], "symbols": "Y Pt Sb Y Pt Sb Y Pt Sb Y Pt Sb Y Pt Sb Y Pt Sb Y Pt Sb Y Pt Sb Y Pt Sb Y Pt Sb Y Pt Sb Y Pt Sb Y Pt Sb Y Pt Sb Y Pt Sb Y Pt Sb Y Pt Sb Y Pt Sb Y Pt Sb Y Pt Sb Y Pt Sb Y Pt Sb Y Pt Sb Y Pt Sb Y Pt Sb Y Pt Sb Y Pt Sb Y Pt Sb Y Pt Sb Y Pt Sb Y Pt Sb Y Pt Sb Y Pt Sb Y Pt Sb Y Pt Sb Y Pt Sb Y Pt Sb Y Pt Sb Y Pt Sb Y Pt Sb Se Pt Se Se Pt Se Se Pt Se Se Pt Se Se Pt Se Se Pt Se Se Pt Se Se Pt Se Se Pt Se Se Pt Se Se Pt Se Se Pt Se Se Pt Se Se Pt Se Se Pt Se Se Pt Se Se Pt Se Se Pt Se Se Pt Se Se Pt Se Se Pt Se Se Pt Se Se Pt Se Se Pt Se Se Pt Se Se Pt Se Se Pt Se Se Pt Se Se Pt Se Se Pt Se", "substrate_atoms": 120, "positions_from_the_learned_potential_A": [[-11.6, 3.27, 7.03], [-13.93, 4.96, 7.22], [-11.61, 6.56, 6.93], [-13.93, 0.02, 9.35], [-11.61, 1.68, 9.33], [-13.93, 3.27, 9.36], [-11.61, 3.28, 11.67], [-13.93, 4.92, 11.67], [-11.61, 0.0, 11.67], [-13.93, 6.57, 13.99], [-11.61, 1.64, 13.99], [-13.93, 3.28, 13.99], [-11.61, 3.28, 16.31], [-13.93, 4.92, 16.31], [-11.61, 0.0, 16.31], [-13.93, 0.0, 18.63], [-11.61, 1.64, 18.63], [-13.93, 3.28, 18.63], [-11.61, 3.28, 20.96], [-13.93, 4.92, 20.96], [-11.61, 6.57, 20.96], [-13.93, 0.0, 23.28], [-11.61, 1.64, 23.28], [-13.93, 3.28, 23.28], [-11.6, 3.29, 25.56], [-13.93, 4.97, 25.64], [-11.61, 6.5, 25.6], [-13.93, 6.39, 28.15], [-11.6, 1.58, 27.67], [-13.92, 3.16, 27.8], [-6.96, 3.27, 7.03], [-9.28, 4.96, 7.22], [-6.96, 6.56, 6.93], [-9.28, 0.02, 9.35], [-6.97, 1.68, 9.33], [-9.29, 3.27, 9.36], [-6.96, 3.28, 11.67], [-9.28, 4.92, 11.67], [-6.96, 0.0, 11.67], [-9.28, 6.57, 13.99], [-6.96, 1.64, 13.99], [-9.28, 3.28, 13.99], [-6.96, 3.28, 16.31], [-9.28, 4.92, 16.31], [-6.96, 0.0, 16.31], [-9.28, 0.0, 18.63], [-6.96, 1.64, 18.63], [-9.28, 3.28, 18.63], [-6.96, 3.28, 20.96], [-9.28, 4.92, 20.96], [-6.96, 6.57, 20.96], [-9.28, 0.0, 23.28], [-6.96, 1.64, 23.28], [-9.28, 3.28, 23.28], [-6.97, 3.28, 25.58], [-9.28, 4.97, 25.64], [-6.97, 6.55, 25.63], [-9.28, 6.39, 28.15], [-6.94, 1.55, 27.83], [-9.29, 3.16, 27.8], [-2.32, 3.27, 7.03], [-4.64, 4.96, 7.22], [-2.32, 6.56, 6.93], [-4.64, 0.02, 9.35], [-2.32, 1.68, 9.33], [-4.64, 3.27, 9.36], [-2.32, 3.28, 11.67], [-4.64, 4.92, 11.67], [-2.32, 0.0, 11.67], [-4.64, 6.57, 13.99], [-2.32, 1.64, 13.99], [-4.64, 3.28, 13.99], [-2.32, 3.28, 16.31], [-4.64, 4.92, 16.31], [-2.32, 0.0, 16.31], [-4.64, 0.0, 18.63], [-2.32, 1.64, 18.63], [-4.64, 3.28, 18.63], [-2.32, 3.28, 20.96], [-4.64, 4.92, 20.96], [-2.32, 6.57, 20.96], [-4.64, 0.0, 23.28], [-2.32, 1.64, 23.28], [-4.64, 3.28, 23.28], [-2.32, 3.29, 25.57], [-4.65, 4.98, 25.61], [-2.32, 6.56, 25.62], [-4.64, 6.41, 28.08], [-2.32, 1.55, 27.87], [-4.64, 3.17, 27.73], [-16.25, 3.27, 7.03], [-18.57, 4.96, 7.22], [-16.25, 6.56, 6.93], [-18.57, 0.02, 9.35], [-16.25, 1.68, 9.33], [-0.0, 3.27, 9.36], [-16.25, 3.28, 11.67], [0.0, 4.92, 11.67], [-16.25, 0.0, 11.67], [0.0, 6.57, 13.99], [-16.25, 1.64, 13.99], [0.0, 3.28, 13.99], [-16.25, 3.28, 16.31], [0.0, 4.92, 16.31], [-16.25, 0.0, 16.31], [0.0, 0.0, 18.63], [-16.25, 1.64, 18.63], [0.0, 3.28, 18.63], [-16.25, 3.28, 20.96], [0.0, 4.92, 20.96], [-16.25, 6.57, 20.96], [0.0, 0.0, 23.28], [-16.25, 1.64, 23.28], [0.0, 3.28, 23.28], [-16.24, 3.28, 25.58], [-18.57, 4.97, 25.61], [-16.24, 6.55, 25.63], [-18.57, 6.41, 28.07], [-16.27, 1.55, 27.83], [-0.0, 3.17, 27.73], [-9.73, 3.93, 43.47], [-7.87, 2.83, 42.18], [-7.88, 5.0, 40.9], [-9.73, 3.87, 38.21], [-7.88, 2.77, 36.92], [-7.88, 4.94, 35.63], [-9.76, 3.78, 33.03], [-7.92, 2.68, 31.73], [-7.87, 4.87, 30.4], [-13.45, 3.93, 43.47], [-11.59, 2.83, 42.18], [-11.59, 5.0, 40.9], [-13.45, 3.87, 38.21], [-11.59, 2.77, 36.92], [-11.59, 4.94, 35.63], [-13.43, 3.78, 33.03], [-11.59, 2.69, 31.73], [-11.59, 4.88, 30.36], [-11.59, 0.65, 43.47], [-9.73, 6.11, 42.18], [-9.73, 1.72, 40.9], [-11.59, 0.59, 38.21], [-9.73, 6.05, 36.92], [-9.74, 1.66, 35.63], [-11.6, 0.49, 33.01], [-9.75, 5.96, 31.72], [-9.76, 1.58, 30.46], [-17.16, 3.93, 43.47], [-15.3, 2.83, 42.18], [-15.3, 5.0, 40.9], [-17.16, 3.87, 38.21], [-15.31, 2.77, 36.92], [-15.31, 4.94, 35.63], [-17.16, 3.79, 33.0], [-15.28, 2.68, 31.73], [-15.32, 4.87, 30.4], [-15.3, 0.65, 43.47], [-13.44, 6.11, 42.18], [-13.45, 1.72, 40.9], [-15.31, 0.59, 38.21], [-13.45, 6.05, 36.92], [-13.45, 1.66, 35.63], [-15.28, 0.51, 33.0], [-13.44, 5.96, 31.72], [-13.43, 1.58, 30.46], [-2.3, 3.93, 43.47], [-0.45, 2.83, 42.18], [-0.45, 5.0, 40.9], [-2.31, 3.87, 38.21], [-0.45, 2.77, 36.92], [-0.45, 4.94, 35.63], [-2.31, 3.8, 33.02], [-0.43, 2.7, 31.66], [-0.49, 4.91, 30.47], [-0.45, 0.65, 43.47], [-17.16, 6.11, 42.18], [-17.16, 1.72, 40.9], [-0.45, 0.59, 38.21], [-17.16, 6.05, 36.92], [-17.16, 1.66, 35.63], [-0.41, 0.59, 33.0], [-17.14, 5.98, 31.72], [-17.06, 1.55, 30.34], [-6.02, 3.93, 43.47], [-4.16, 2.83, 42.18], [-4.16, 5.0, 40.9], [-6.02, 3.87, 38.21], [-4.16, 2.77, 36.92], [-4.16, 4.94, 35.63], [-6.03, 3.79, 33.0], [-4.19, 2.7, 31.66], [-4.13, 4.9, 30.46], [-4.16, 0.65, 43.47], [-2.3, 6.11, 42.18], [-2.3, 1.72, 40.9], [-4.16, 0.59, 38.21], [-2.31, 6.05, 36.92], [-2.31, 1.66, 35.63], [-4.22, 0.59, 33.0], [-2.31, 6.01, 31.8], [-2.31, 1.56, 30.39], [-7.87, 0.65, 43.47], [-6.02, 6.11, 42.18], [-6.02, 1.72, 40.9], [-7.88, 0.59, 38.21], [-6.02, 6.05, 36.92], [-6.02, 1.66, 35.63], [-7.91, 0.51, 33.0], [-6.05, 5.98, 31.72], [-6.13, 1.55, 30.34]], "relaxed_positions_A": [[-11.6, 3.27, 7.03], [-13.93, 4.96, 7.22], [-11.61, 6.56, 6.93], [-13.93, 0.02, 9.35], [-11.61, 1.68, 9.33], [-13.93, 3.27, 9.36], [-11.61, 3.28, 11.67], [-13.93, 4.92, 11.67], [-11.61, 0.0, 11.67], [-13.93, 6.57, 13.99], [-11.61, 1.64, 13.99], [-13.93, 3.28, 13.99], [-11.61, 3.28, 16.31], [-13.93, 4.92, 16.31], [-11.61, 0.0, 16.31], [-13.93, 0.0, 18.63], [-11.61, 1.64, 18.63], [-13.93, 3.28, 18.63], [-11.61, 3.28, 20.96], [-13.93, 4.92, 20.96], [-11.61, 6.57, 20.96], [-13.93, 0.0, 23.28], [-11.61, 1.64, 23.28], [-13.93, 3.28, 23.28], [-11.61, 3.27, 25.58], [-13.93, 4.96, 25.61], [-11.61, 6.5, 25.62], [-13.89, 6.34, 28.15], [-11.61, 1.57, 27.7], [-13.92, 3.14, 27.81], [-6.96, 3.27, 7.03], [-9.28, 4.96, 7.22], [-6.96, 6.56, 6.93], [-9.28, 0.02, 9.35], [-6.97, 1.68, 9.33], [-9.29, 3.27, 9.36], [-6.96, 3.28, 11.67], [-9.28, 4.92, 11.67], [-6.96, 0.0, 11.67], [-9.28, 6.57, 13.99], [-6.96, 1.64, 13.99], [-9.28, 3.28, 13.99], [-6.96, 3.28, 16.31], [-9.28, 4.92, 16.31], [-6.96, 0.0, 16.31], [-9.28, 0.0, 18.63], [-6.96, 1.64, 18.63], [-9.28, 3.28, 18.63], [-6.96, 3.28, 20.96], [-9.28, 4.92, 20.96], [-6.96, 6.57, 20.96], [-9.28, 0.0, 23.28], [-6.96, 1.64, 23.28], [-9.28, 3.28, 23.28], [-6.97, 3.27, 25.59], [-9.29, 4.96, 25.61], [-6.98, 6.54, 25.64], [-9.32, 6.34, 28.15], [-6.97, 1.54, 27.82], [-9.29, 3.14, 27.81], [-2.32, 3.27, 7.03], [-4.64, 4.96, 7.22], [-2.32, 6.56, 6.93], [-4.64, 0.02, 9.35], [-2.32, 1.68, 9.33], [-4.64, 3.27, 9.36], [-2.32, 3.28, 11.67], [-4.64, 4.92, 11.67], [-2.32, 0.0, 11.67], [-4.64, 6.57, 13.99], [-2.32, 1.64, 13.99], [-4.64, 3.28, 13.99], [-2.32, 3.28, 16.31], [-4.64, 4.92, 16.31], [-2.32, 0.0, 16.31], [-4.64, 0.0, 18.63], [-2.32, 1.64, 18.63], [-4.64, 3.28, 18.63], [-2.32, 3.28, 20.96], [-4.64, 4.92, 20.96], [-2.32, 6.57, 20.96], [-4.64, 0.0, 23.28], [-2.32, 1.64, 23.28], [-4.64, 3.28, 23.28], [-2.32, 3.29, 25.57], [-4.65, 4.97, 25.59], [-2.32, 6.56, 25.63], [-4.66, 6.42, 28.04], [-2.32, 1.56, 27.86], [-4.64, 3.17, 27.74], [-16.25, 3.27, 7.03], [-18.57, 4.96, 7.22], [-16.25, 6.56, 6.93], [-18.57, 0.02, 9.35], [-16.25, 1.68, 9.33], [-0.0, 3.27, 9.36], [-16.25, 3.28, 11.67], [0.0, 4.92, 11.67], [-16.25, 0.0, 11.67], [0.0, 6.57, 13.99], [-16.25, 1.64, 13.99], [0.0, 3.28, 13.99], [-16.25, 3.28, 16.31], [0.0, 4.92, 16.31], [-16.25, 0.0, 16.31], [0.0, 0.0, 18.63], [-16.25, 1.64, 18.63], [0.0, 3.28, 18.63], [-16.25, 3.28, 20.96], [0.0, 4.92, 20.96], [-16.25, 6.57, 20.96], [0.0, 0.0, 23.28], [-16.25, 1.64, 23.28], [0.0, 3.28, 23.28], [-16.24, 3.27, 25.59], [-18.56, 4.97, 25.59], [-16.23, 6.54, 25.64], [-18.56, 6.42, 28.04], [-16.25, 1.54, 27.82], [0.0, 3.17, 27.74], [-9.74, 3.94, 43.41], [-7.88, 2.84, 42.11], [-7.88, 5.01, 40.84], [-9.74, 3.88, 38.15], [-7.88, 2.78, 36.86], [-7.88, 4.95, 35.57], [-9.76, 3.81, 32.99], [-7.91, 2.7, 31.72], [-7.85, 4.9, 30.35], [-13.45, 3.94, 43.41], [-11.59, 2.84, 42.11], [-11.59, 5.01, 40.84], [-13.45, 3.88, 38.15], [-11.6, 2.78, 36.86], [-11.6, 4.95, 35.57], [-13.43, 3.81, 32.99], [-11.6, 2.72, 31.7], [-11.6, 4.95, 30.23], [-11.59, 0.66, 43.41], [-9.74, 6.12, 42.11], [-9.74, 1.73, 40.84], [-11.6, 0.6, 38.15], [-9.74, 6.06, 36.86], [-9.74, 1.67, 35.57], [-11.6, 0.5, 32.97], [-9.75, 5.98, 31.68], [-9.77, 1.61, 30.41], [-17.16, 3.94, 43.41], [-15.31, 2.84, 42.11], [-15.31, 5.01, 40.84], [-17.17, 3.88, 38.15], [-15.31, 2.78, 36.86], [-15.31, 4.95, 35.57], [-17.16, 3.8, 33.01], [-15.28, 2.7, 31.72], [-15.34, 4.9, 30.35], [-15.31, 0.66, 43.41], [-13.45, 6.12, 42.11], [-13.45, 1.73, 40.84], [-15.31, 0.6, 38.15], [-13.45, 6.06, 36.86], [-13.45, 1.67, 35.57], [-15.27, 0.52, 33.0], [-13.44, 5.98, 31.68], [-13.42, 1.61, 30.41], [-2.31, 3.94, 43.41], [-0.45, 2.84, 42.11], [-0.45, 5.01, 40.84], [-2.31, 3.88, 38.15], [-0.45, 2.78, 36.86], [-0.45, 4.95, 35.57], [-2.31, 3.76, 33.01], [-0.43, 2.71, 31.67], [-0.49, 4.95, 30.46], [-0.45, 0.66, 43.41], [-17.16, 6.12, 42.11], [-17.17, 1.73, 40.84], [-0.45, 0.6, 38.15], [-17.17, 6.06, 36.86], [-17.17, 1.67, 35.57], [-0.41, 0.59, 33.02], [-17.14, 5.99, 31.75], [-17.05, 1.54, 30.34], [-6.02, 3.94, 43.41], [-4.16, 2.84, 42.11], [-4.17, 5.01, 40.84], [-6.03, 3.88, 38.15], [-4.17, 2.78, 36.86], [-4.17, 4.95, 35.57], [-6.03, 3.8, 33.01], [-4.19, 2.71, 31.67], [-4.13, 4.95, 30.46], [-4.17, 0.66, 43.41], [-2.31, 6.12, 42.11], [-2.31, 1.73, 40.84], [-4.17, 0.6, 38.15], [-2.31, 6.06, 36.86], [-2.31, 1.67, 35.57], [-4.22, 0.59, 33.02], [-2.31, 6.0, 31.84], [-2.31, 1.54, 30.4], [-7.88, 0.66, 43.41], [-6.02, 6.12, 42.11], [-6.02, 1.73, 40.84], [-7.88, 0.6, 38.15], [-6.03, 6.06, 36.86], [-6.03, 1.67, 35.57], [-7.92, 0.52, 33.0], [-6.06, 5.99, 31.75], [-6.14, 1.54, 30.34]], "largest_force_eV_per_A": 0.021}, "notes_on_the_results": {"warnings": ["The Fermi level has reached r²SCAN's own valence band, whose carriers hold it back, so the barriers are less sure. The edges are read just behind the relaxed atoms.", "A negative barrier's size isn't reliable, since the edges were corrected after the charge had settled, and the k-mesh misses the band's extremum. It means that there is little or no barrier, and that the other is about the gap.", "PtSe₂ has few states at its Fermi level, which its faces, strain or doping can therefore move, and it's calculated without spin–orbit coupling. On this k-mesh its slab shows a gap of 0.35 eV, within which that level is unsure, and the standard errors allow half of it.", "The calculated cell of PtSe₂ differs in shape from its measured one by over 5%, so the fit and the strains may not be the real crystal's."]}, "run_times": ["structure search with the learned potential PET-MAD and D3 (210 atoms): 346 s on 16 vCPUs (AMD EPYC).", "r²SCAN+rVV10 potentials and edges of a bulk crystal in our DFT code (3 atoms): 6 s on 16 vCPUs (AMD EPYC).", "HSE06 band edges of a bulk crystal in our DFT code (3 atoms): 9 s on 16 vCPUs (AMD EPYC).", "r²SCAN+rVV10 relaxation of a slab in our DFT code, 3 runs (90 to 210 atoms): 131 to 2,520 s each on 16 vCPUs (Intel Xeon).", "r²SCAN+rVV10 single point of a slab in our DFT code (210 atoms): 669 s on 60 vCPUs (AMD EPYC).", "r²SCAN+rVV10 single point of a slab in our DFT code, 2 runs (90 to 120 atoms): 231 to 297 s each on 16 vCPUs (Intel Xeon)."]}